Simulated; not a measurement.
{"formula": "Sc2IrPt", "space_group": "P4/mmm", "property": "orbital make-up of the electronic states", "method": {"name": "r²SCAN, with Löwdin's projections of the states", "program": "our DFT code", "known_error": "In our tests on 61 crystals, our DFT code and VASP agreed within 0.05 eV on a centre and 1 point on a share nine times in ten, but another choice of orbitals often changes a share by 10 to 60% of itself, and typically moves a centre by 0.1 eV, or by 0.3 for an early metal's d and 0.7 for a metal's p."}, "notes": ["Our DFT code projects the states on free atoms' orbitals, made orthogonal by Löwdin's method, and our own script averages over energy, so counts and shares are approximate.", "A shell's centre is the mean energy of the middle 80% of its filled states, over all its element's atoms, and its marks are the means around their 10% and 90% points. Its count includes its share of the bonds, so a formally empty shell has one too.", "Energies are from the Fermi level, and states are counted down to −12 eV, or −17 for Sc 3d. A shell may have gaps between its marks, so its centre is a mean and needn't be a level. Weight in a distant band can pull a mark far out, and the centre too.", "Densities of states are of both spins, and are converged to about 5%, except beside narrow peaks and in dips. Those at the Fermi level are averaged over about 0.1 eV, so beside a steep edge they take in its tail.", "The rest of the states lies in shells that aren't named, such as most elements' outer s, or in no orbital, as between the atoms. Most metals' empty p shells aren't projected on, so their neighbours' counts and shares take in part of that weight.", "The d shell of Sc is wide enough to take in part of the neighbours' states, so its weight in the filled states and at the Fermi level can be too high.", "These states are calculated without spin–orbit coupling, which would split Ir 5d and Pt 5d."], "caution": "The crystal's structure or ground state is in some doubt; see the notes after the results.", "values": {"filled_shells": {"Sc 3d": {"electrons_per_atom": 1.8, "centre_eV": -3.14, "lower_mark_eV": -5.2, "upper_mark_eV": -0.8}, "Ir 5d": {"electrons_per_atom": 8.1, "centre_eV": -3.0, "lower_mark_eV": -4.6, "upper_mark_eV": -1.8}, "Pt 5d": {"electrons_per_atom": 9.0, "centre_eV": -3.99, "lower_mark_eV": -5.1, "upper_mark_eV": -2.3}}, "states_at_the_fermi_level_per_eV_per_atom": 0.41, "mean_states_per_eV_per_atom_in_ranges_from_the_fermi_level": {"−1.5 to 0 eV": 0.36, "−0.3 to 0 eV": 0.42, "0 to 0.3 eV": 0.46, "0 to 1.5 eV": 0.81}, "shares_at_the_fermi_level_percent": {"Sc 3d": 36, "Ir 5d": 19, "Pt 5d": 16, "the rest": 28}, "states_at_the_fermi_level_per_eV_per_atom_of_its_element": {"Sc 3d": 0.3, "Ir 5d": 0.32, "Pt 5d": 0.27}}, "structure": {"cell": {"a": 4.635, "c": 3.192}, "sites": [["Sc", "2e", 0, 0.5, 0.5], ["Ir", "1a", 0, 0, 0], ["Pt", "1c", 0.5, 0.5, 0]], "relaxed_in": "r²SCAN", "starting_structure": "a calculated one from the Alexandria database"}, "ground_state": {"method": "r²SCAN", "program": "our DFT code", "energy_above_hull_meV_per_atom": 25, "magnetic_order": "none"}, "notes_on_the_results": {"notes": ["Within 1.5 eV of the Fermi level the density of states, per eV and atom and averaged over about 0.1 eV, is highest (1.40) at the upper end of that range. Within 1.5 eV of the Fermi level it is lowest (0.22) at −0.80 eV.", "The remaining notes are on the crystal's structure and ground state.", "The crystal's relaxation began in space group Cmmm with 4 atoms in the primitive cell, and ended within 0.03 Å of the higher symmetry of space group P4/mmm.", "Another structure of this formula, one from Alexandria in space group P4/mmm too but with its atoms arranged differently, lies 11 meV per atom below the crystal."]}, "run_times": {"this_property": ["Our DFT code, r²SCAN single point with density of states (4 atoms, 704 k-points, 4,116-point k-mesh for the density of states): 42 s on 4 vCPUs (Intel Xeon)."]}}